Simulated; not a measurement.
{"formula": "CdInPS", "space_group": "R3m", "property": "point defect", "of": {"defect": "Mg on In's site"}, "method": {"name": "HSE06 supercell at one k-point, with the atoms held where r²SCAN+rVV10 left them after a search in PBEsol, and corrected for its size", "program": "VASP 6.6.1, with our DFT code for the band gap and the permittivities, and pydefect 0.10.1 for the correction"}, "notes": ["Charges from +1 to −1 were calculated, in a supercell of 48 atoms whose images lie 11.0 Å apart. There, at one mean-value k-point, away from Γ, VASP relaxed ten defect structures with PBEsol, and then, with r²SCAN+rVV10, the best at each charge that the defect held. A relaxation stops, often at its first step in the second functional, once it is predicted to gain under 4 meV more in the first or 8 meV in the second, and that gain is counted. One that runs out of steps may have up to 50 meV left. The size correction (after Kumagai and Oba) uses a static permittivity of 10.6 to 10.8 by axis.", "Only the nearest neighbours are listed, so longer bonds may be left out.", "A shallow level's depth isn't the hybrid's own, since the model takes its mass and permittivity from the study in r²SCAN.", "The remaining notes are on the crystal's structure and ground state.", "The gap in r²SCAN+rVV10 is typically 20 to 30% too narrow, by our tests."], "caution": "Some of these results are doubtful; see the notes after them.", "structure": {"cell": {"a": 4.148, "c": 20.371}, "sites": [["Cd", "3a", 0, 0, 0], ["In", "3a", 0, 0, 0.4966], ["P", "3a", 0, 0, 0.1242], ["S", "3a", 0, 0, 0.6208]], "relaxed_in": "r²SCAN+rVV10", "starting_structure": "a calculated one, made by putting other elements into a structure from the Materials Project or the Crystallography Open Database and relaxing it with the learned potential PET-OMat"}, "values": {"host_band_gap_eV": 1.58, "stable_charges": [0, -1], "transition_levels": [{"charges": "0/-1", "above_valence_band_eV": 0.06, "below_conduction_band_eV": 1.52, "kind": "shallow acceptor"}]}, "ground_state": {"method": "r²SCAN+rVV10", "program": "our DFT code", "energy_above_hull_meV_per_atom": 12, "magnetic_order": "none"}, "notes_on_the_results": {"notes": ["VASP then ran HSE06 on two of the defect's structures and on the perfect cell, with the atoms held. Those are the states that were stable in r²SCAN or might become so, and the hybrid hasn't tested any other charge. The valence-band top is the perfect cell's highest level, moved by r²SCAN's step from its k-point to the true top, and the gap of 1.6 eV is HSE06's by our DFT code.", "As the Fermi level rises through the gap, the defect's charge goes from 0 to −1. (0/−1) is shallow: no deeper state of its hole was found, and a hydrogen-like model with a calculated band mass of 0.47 free-electron masses binds it by roughly 0.056 eV. No positive state was found to be stable in the gap.", "Counting from the valence-band top, the study from r²SCAN+rVV10's energies, in the same gap, has (0/−1) shallow, about 0.056 eV from the valence-band top by a hydrogen-like model.", "At a charge of −1, it has 1 S at 2.42 Å and 3 P at 2.50 Å, where In had 3 P at 2.52 Å and 1 S at 2.53 Å.", "In HSE06 some of the charge is in a band at a charge of 0, so that state is left out.", "These further numbers aren't settled. A state at a charge of 0 isn't counted, since some of the charge is in a band. If it is counted, then by HSE06's own states, at 0 and −1, (0/−1) lies 0.13 eV above the valence-band top. The energy of so spread a hole depends on the cell. At its one k-point, the perfect crystal's highest filled level lies 0.23 eV below the valence-band top, and the hole gains up to 0.11 eV by exchange with itself."], "on_the_method": {"known_error": "Only two deep acceptors' levels were checked, which were 0.06 and 0.13 eV deeper than measured."}}, "run_times": {"this_property": ["Our DFT code, r²SCAN single point, 2 runs (4 atoms): 5 s (108 k-points) and 9 s (392 k-points) on 4 vCPUs (AMD EPYC).", "Our DFT code, r²SCAN single point with band energies, 2 runs (4 atoms, 108 k-points): 5 s (bands at 3 k-points) and 8 s (bands at 68 k-points) on 4 vCPUs (AMD EPYC).", "Our DFT code, HSE06 single point (4 atoms, 196 k-points): 12 s on 16 vCPUs (AMD EPYC).", "Our DFT code, r²SCAN single point with band energies (4 atoms, 196 k-points, bands at 4 k-points): 5 s on 4 vCPUs (AMD EPYC 9R45).", "Our DFT code, r²SCAN DFPT Γ-point phonons, permittivity and Born charges with their ground state (4 atoms, 256 k-points, 864-point k-mesh for the density and further k-points of its own for the field's response): 62 s on 4 vCPUs (Intel Xeon 6975P-C).", "pydefect, finite-size charge corrections, 10 runs: 2 to 4 s each on 4 vCPUs (AMD EPYC), summing to 29 s.", "Its runs, timed or not, include those on the perfect crystal, and the semilocal search for the defect's structures."]}}